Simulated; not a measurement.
{"formula": "CuTi3Sn2(PO4)6", "space_group": "P1", "property": "magnetic ground state among collinear orders", "method": {"name": "r²SCAN+U (U = 1.4 eV on Ti)", "program": "dft", "known_error": "On oxides and halides with a U in our tests, it told rightly whether a magnet has a net moment or is an antiferromagnet in 158 of 184, missed measured ordered moments by 0.3 μB on average, and gave an order to 10 of 11 that really have none. Its competing phases and elements may have used any of our builds. Put on one zero, their energies agreed within 0.13 meV per atom in nine of ten, but about one magnetic run in fifty ended in another state."}, "notes": ["The moments are spins alone, and a site's is that within a sphere whose radius is about 0.4 of its atom's shortest bond.", "A label such as O22 counts that element's sites, in the structure's order.", "The values with spin–orbit coupling rest on a further run, with no atom moved and the spins started along c. All the others leave it out.", "r²SCAN binds monovalent Cu in oxides too weakly against divalent Cu and the metal, by about 0.1 eV for each Cu atom in our test against measurement. So it makes Cu₂O unstable against CuO and Cu, though the real one is stable."], "caution": "Some of these results are doubtful; see the notes after them.", "values": {"magnetic_order": "ferromagnetic", "kind_of_order_is_decided_in_this_method": false, "net_moment_μB_per_formula_unit": 1.0, "magnetisation_T": 0.025, "site_moments_μB": {"Cu": 0.73, "O22": 0.03, "O5": 0.07, "O21": 0.04}, "with_spin_orbit": {"sizes_of_spin_moments_μB": {"Cu": 0.73}, "net_spin_moment_μB_per_formula_unit": 1.0}, "without_it_on_the_same_k_points": {"sizes_of_spin_moments_μB": {"Cu": 0.73}, "net_spin_moment_μB_per_formula_unit": 1.0}}, "structure": {"cell": {"a": 8.279, "b": 8.363, "c": 9.074, "alpha": 62.8, "beta": 63.97, "gamma": 60.42}, "sites": [["Cu", "1a", 0, 0, 0], ["Ti", "1a", 0.3263, 0.3005, 0.0733], ["Ti", "1a", 0.5347, 0.5082, 0.4543], ["Ti", "1a", 0.838, 0.8077, 0.5479], ["Sn", "1a", 0.1471, 0.1254, 0.5993], ["Sn", "1a", 0.7112, 0.6622, 0.9657], ["P", "1a", 0.1463, 0.4091, 0.763], ["P", "1a", 0.2154, 0.9039, 0.261], ["P", "1a", 0.4396, 0.6836, 0.7609], ["P", "1a", 0.6423, 0.2023, 0.2604], ["P", "1a", 0.7087, 0.1139, 0.7731], ["P", "1a", 0.9313, 0.6136, 0.2564], ["O", "1a", 0.0504, 0.8819, 0.4339], ["O", "1a", 0.1357, 0.4648, 0.2123], ["O", "1a", 0.1579, 0.413, 0.9239], ["O", "1a", 0.1597, 0.2101, 0.7843], ["O", "1a", 0.1872, 0.8715, 0.1242], ["O", "1a", 0.2164, 0.1052, 0.2095], ["O", "1a", 0.2403, 0.8472, 0.78], ["O", "1a", 0.2942, 0.4721, 0.6008], ["O", "1a", 0.4061, 0.7523, 0.3017], ["O", "1a", 0.4411, 0.5034, 0.9166], ["O", "1a", 0.4959, 0.1885, 0.2109], ["O", "1a", 0.503, 0.6473, 0.5904], ["O", "1a", 0.5291, 0.1318, 0.9249], ["O", "1a", 0.5459, 0.3825, 0.3168], ["O", "1a", 0.5923, 0.7521, 0.746], ["O", "1a", 0.6746, 0.2658, 0.6038], ["O", "1a", 0.6764, 0.0242, 0.4254], ["O", "1a", 0.7825, 0.9133, 0.7492], ["O", "1a", 0.7846, 0.5211, 0.3135], ["O", "1a", 0.8249, 0.2073, 0.1171], ["O", "1a", 0.8743, 0.123, 0.805], ["O", "1a", 0.8893, 0.7946, 0.1067], ["O", "1a", 0.9119, 0.6533, 0.4176], ["O", "1a", 0.9432, 0.5621, 0.7406]], "relaxed_in": "r²SCAN+U (U = 1.4 eV on Ti)", "starting_structure": "a calculated one from the Materials Project"}, "ground_state": {"method": "r²SCAN+U", "program": "dft", "energy_above_hull_meV_per_atom": 42}, "notes_on_the_results": {"notes": ["The crystal's relaxation began in space group R3 with 36 atoms in the primitive cell, and didn't keep that symmetry.", "The magnetic order is undecided, since the lowest states are too close to rank with confidence. One of them has opposed spins and no net moment, and the values are for another. The spins lie 8.3 Å or more apart and hardly couple, so they would be paramagnetic at all but the lowest temperatures.", "This is the lowest state found from 19 collinear starts. With the two compared states relaxed and with the full k-points, the best other state, in which the share of Cu–Cu pairs that are opposed is none at 8.28 Å, all at 8.36 Å and all at 9.07 Å, lies 0.1 meV per Cu higher.", "The starting structure's symmetry leaves electrons in a partly filled degenerate level, so strains that split it were tried too, and led to this state.", "Parallel spins gain 255 meV per Cu on leaving the crystal's symmetry, under which the electrons share a degenerate level's orbitals equally. That comes from filling some of those orbitals rather than others, together with the distortion, and mostly from the filling if the atoms hardly move.", "The crystal has moments on Cu, which has no U, and in our tests on such compounds the gap in r²SCAN+U was typically a third of HSE06's."]}}